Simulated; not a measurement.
{"formula": "NaBF4", "space_group": "Cmcm", "property": "surface energy and band edges", "of": {"face": "(0 0 1)", "termination": "F, with NaBF2 at 1.13 Å beneath it as cut"}, "method": {"name": "r²SCAN on a slab, with HSE06 for the band edges that are marked so", "program": "dft", "known_error": "In our tests on ten faces, ionisation energies were on average 0.4 eV off in HSE06 and 0.8 in r²SCAN, and up to 1.1 and 1.7 too low (MgO), and seven faces' affinities 0.3 and 0.4 eV off on average, and up to 0.9 and 1.2; the surface energy is untested."}, "notes": ["The band edges are the crystal's own, and leave out the face's states in the gap.", "The cut breaks 9.7 Na–F (2.28 Å) bonds per nm², for the two new faces together.", "The slab is bare and stoichiometric. A learned potential (PET-OMat) chose its cut and starting positions, from which r²SCAN relaxed it, with its middle held. A reconstruction may have been missed.", "The remaining notes are on the crystal's structure and ground state.", "The gap of a halide in r²SCAN is typically 25 to 35% too narrow, by our tests."], "caution": "Some of these results are doubtful; see the notes after them.", "structure": {"cell": {"a": 6.772, "b": 6.082, "c": 6.77}, "sites": [["Na", "4c", 0, 0.1481, 0.25], ["B", "4c", 0, 0.6515, 0.25], ["F", "8f", 0, 0.213, 0.5824], ["F", "8g", 0.1679, 0.5174, 0.25]], "relaxed_in": "r²SCAN", "starting_structure": "a measured one from the Crystallography Open Database", "slab": {"atoms": 36, "thickness_A": 20.3, "surface_cell": {"a": 4.55, "b": 4.55, "gamma": 96.1}}}, "values": {"surface_energy_J_per_m2": 0.18, "ionisation_energy_eV": 9.89, "electron_affinity_eV": 0.78, "ionisation_energy_hse06_eV": 11.09, "electron_affinity_hse06_eV": 0.54, "gap_at_face_eV": 8.95, "filled_surface_states_above_valence_top_eV": 0.16, "tensile_surface_stress_averaged_over_directions_N_per_m": 0.3, "outer_atoms_move_out_from_slab_middle_A": {"F": -0.02}}, "ground_state": {"method": "r²SCAN", "program": "dft", "energy_above_hull_meV_per_atom": 0, "magnetic_order": "none"}, "notes_on_the_results": {"notes": ["The gap is wider than any in our tests, so the band edges may be off by more than in those."]}, "run_times": {"this_property": ["The learned potential PET-OMat, first guess at the structure, which DFT may not use (12 atoms): 10 s on 4 vCPUs (AMD EPYC).", "The learned potential PET-OMat, screening and relaxations of candidate slabs, 3 runs (at most 128 atoms): from 53 s (1 face) to 5.3 min (14 faces) on 16 vCPUs, summing to 8.2 min.", "r²SCAN relaxation in a fixed cell, 6 runs (cell with vacuum): from 11 s (24 atoms, 16 k-points, 5 steps) to 23 s (72 atoms, 9 k-points, 2 steps) on 16 vCPUs (Intel Xeon), summing to 1.8 min.", "r²SCAN single point, 9 runs: from 7 s (12 atoms, 96 k-points) to 43 s (48 atoms, 12 k-points, cell with vacuum) on 4 vCPUs (Intel Xeon), summing to 3.0 min.", "r²SCAN single point, 3 runs (cell with vacuum): from 9 s (72 atoms, 12 k-points) to 13 s (36 atoms, 25 k-points) on 16 vCPUs, summing to 33 s.", "r²SCAN single point with band energies, 3 runs (cell with vacuum): from 8 s (36 atoms, 25 k-points, bands at 24 k-points) to 50 s (72 atoms, 9 k-points, bands at 16 k-points) on 16 vCPUs, summing to 1.8 min.", "r²SCAN single point with band energies, 2 runs (12 atoms, bands at 1 k-point): 6 s (32 k-points) and 6 s (63 k-points) on 4 vCPUs (Intel Xeon).", "HSE06 single point with band energies (12 atoms, 32 k-points, bands at 1 k-point): 11 s on 16 vCPUs (AMD EPYC).", "HSE06 single point, 3 runs (cell with vacuum): from 12 s to 30 s (both of those: 48 atoms, 4 k-points) on 16 vCPUs, summing to 63 s.", "Together these used 3.8 vCPU-hours.", "These runs were for 3 cuts of its faces together."]}}